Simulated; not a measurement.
{"step": "Al(CH3)2Cl* → Al(CH3)Cl* + CH3*", "covered_by": "Al*, 24 in the cell, or 17.2 a nm²", "face": "Al₃Ta(110)", "about": "Part of a network of reactions for the thermal atomic layer deposition of Al3Ta on itself. The slab was cut from the crystal at rev-vdW-DF2's lattice (a = 3.846, c = 8.550 Å), and is 8.1 Å thick, with its lowest 57% of atoms held and Al outermost. In rev-vdW-DF2 it had the lowest surface energy of 23 endings of 9 low-index faces that aren't polar, each in its smallest cell, at chemical potentials midway between those of the film's equilibria with its two neighbouring solids. In rev-vdW-DF2's tests of this slab with Cl, CO and an adatom, a finer k-mesh than the energies' moved an energy of adsorption by up to 0.01 eV (0.7%), a wider cell (where the site was the same) by 0.01 eV (0.6%), and more held layers by 0.04 eV (2.3%), where the percentages are of those energies' mean size.", "method": "Plane-wave PAW DFT in our DFT code. rev-vdW-DF2 made the structures and vibrations, from starts that learned potentials proposed, and r²SCAN+rVV10, optB88-vdW and RPBE are single points on those structures. optB88-vdW is close kin to rev-vdW-DF2, so their agreement shows little. RPBE has no dispersion, so it binds large fragments too weakly, to the slab and to each other. A star marks what is adsorbed. Energies are electronic, with no zero-point energy unless they say so. PET-MAD ran with D3 dispersion. The slab is Al66Ta18, with its lowest 48 atoms held, in a cell of 1.40 nm² by 27.5 Å, with a dipole correction. Its k-mesh is 2×2 shifted for structures and 3×3 for energies, which are extrapolated from a Gaussian smearing of 0.2 eV. Each energy had a search for lower electronic states. rev-vdW-DF2's also tested for a magnet, and the other methods have spin only where it found one. In a bond or a structure the slab's atoms are marked (s) and the layer's (l), and z is from the slab's highest atom under the layer alone. Atoms count as bonded within 1.22 times the sum of their covalent radii plus 0.1 Å, and hollows of different stacking aren't told apart. Wavenumbers are with the slab held still, so by the reduced mass the stretch of a bond to one of its atoms is too low, by up to about half where that atom is much the lighter. The layer is held still too, so the stretch of a heavy atom's bond to one of its light atoms can be several times too low. The layer serves as the surface. Its atoms stay near their places in the lowest arrangement found in which all touch the slab, and none of the slab's moves by over about 1.8 Å. Each energy is taken against that layer alone. Whatever the equation names is added to the whole layer. Whether such a layer would form, or last at a process's temperature, isn't tested here. Each reactant and product is at its lowest found, in a cell of its own with the whole layer.", "the_layer_alone_in_rev-vdW-DF2": {"copies_by_their_bonds": {"Al to 1 Al": 12, "Al to 5 Al": 6, "Al to 4 Al and 1 Ta": 6}, "contacts_of_bonding_length_between_copies": {"Al–Al": 72}}, "search": "The learned potential PET-MAD began 18 scans and 40 guesses with the bonds half made, and refined the lowest. DFT tried 2 of its lowest paths, and a lower one may exist. Moves between sites are taken to be faster than the step.", "known_errors": ["Against 15 barriers of small molecules on Ru, Rh, Ir and NiAl, derived from measurements (three are those of functionals that match molecular beams, one of them RPBE), the mean absolute error was 0.41 eV (46% of the mean size) in rev-vdW-DF2, 0.50 (55%) in r²SCAN+rVV10, 0.35 (39%) in optB88-vdW and 0.16 (18%) in RPBE. On average rev-vdW-DF2 put the 7 from the gas 0.56 eV (77%) too low, the 5 splittings on the surface 0.29 eV (31%) too low and the 3 recombinations 0.28 eV (22%) too high. In rev-vdW-DF2, 29 differences between them of over 0.2 eV (0.87 on average) were 58% off, and 86% had the right sign. So rev-vdW-DF2 missed our pass mark (0.2 eV and 25%, with differences under 50% off and 85% right in sign). RPBE met it. Trends between faces are barely tested. No measured case had a halogen, a precursor or a large ligand, or was on Mo or a silicide.", "In all 26 whole reactions that were checked against tabulated enthalpies (of metal halides, carbonyls and RuO₄), all four methods put the way from the gaseous precursor to the film too far uphill, by a mean 1.6 to 1.9 eV a molecule (47% to 57% of the mean size). Their spread doesn't show this error, and how it's shared among the steps is unknown.", "That check is of clean faces. Among spectators only two values were checked, water's binding among O on Ru and CO's barrier to burning among O on Rh (with 0.44 of a layer, against the measured 0.5), and the mean absolute error was 0.18 eV (20% of the mean size) in rev-vdW-DF2, 0.33 (37%) in r²SCAN+rVV10, 0.18 (21%) in optB88-vdW and 0.27 (30%) in RPBE. These are too few for a pass.", "A lower arrangement may exist. A fragment that is no step's reactant has seldom had such a start.", "Of 161 random states and tops on covered faces, a search twice as long from another seed found one lower by over 0.1 eV for 29 (18%), by 1.12 eV at most, and only a higher one for 25. It found one for 1 of the 2 that had none.", "In 14 random cases with no spin in the narrower cells, VASP's r²SCAN+rVV10 gave the saddles' heights over their two ends within 0.008 eV of this program's on average (1.0% of their mean size), and 0.04 eV at worst."], "outcome": "The top is a saddle that was converged on DFT's forces, with a negative curvature along its mode. DFT relaxations from its two sides gave the structures before and after it. Those could stop at 0.05 eV/Å, so either may be a shelf and no true minimum.", "top_above_the_reactants_eV": {"covered": {"rev-vdW-DF2": 0.35, "r²SCAN+rVV10": 0.28, "optB88-vdW": 0.45, "RPBE": 0.43, "range": "0.17 eV, 45% of their mean size (0.17 eV without RPBE)"}, "clean": {"rev-vdW-DF2": 0.43, "r²SCAN+rVV10": 0.47, "optB88-vdW": 0.45, "RPBE": 0.39}}, "top_above_the_free_molecule_eV": {"covered": {"rev-vdW-DF2": -0.57, "r²SCAN+rVV10": -0.63, "optB88-vdW": -0.57, "RPBE": 0.25, "range": "0.88 eV, 174% of their mean size (0.06 eV without RPBE)", "signs": "differ, but only by RPBE's"}, "clean": {"rev-vdW-DF2": -1.08, "r²SCAN+rVV10": -1.23, "optB88-vdW": -1.03, "RPBE": -0.23}}, "rise_of_the_top_from_the_clean_face_eV": {"rev-vdW-DF2": 0.51, "r²SCAN+rVV10": 0.6, "optB88-vdW": 0.46, "RPBE": 0.48, "range": "0.14 eV, 27% of their mean size (0.14 eV without RPBE)", "signs": "agree"}, "rates": {"about": "By transition-state theory, at kT/h over the highest in free energy of the top and the two sides, with no tunnelling, diffusion or count of equivalent paths. Where two fragments meet, a constant is per site, and is to be multiplied by both coverages. The adsorbate's atoms vibrate harmonically on a rigid slab, with imaginary modes and those under 50 cm⁻¹ raised to that, which understates the entropy of what is loosely bound. They leave out the layer's own vibrations and the entropy of its arrangements. The products apart have no energy here, so no rise to them is counted.", "°C": [200, 300, 400], "forward": {"rev-vdW-DF2_zero_point_change_to_the_top_eV": -0.01, "rev-vdW-DF2_prefactor_over_the_top_at_300_°C_per_s": "5.7e+11", "log10_rate_constant_per_s": {"rev-vdW-DF2": [8.1, 8.7, 9.2], "r²SCAN+rVV10": [8.8, 9.4, 9.7], "optB88-vdW": [7.1, 7.9, 8.5], "RPBE": [7.3, 8.1, 8.6], "range": [1.7, 1.5, 1.2], "range_without_RPBE": [1.7, 1.5, 1.2]}}, "from_the_gas": {"about": "Of an ideal gas that is trapped at every collision, and then either leaves or takes this step, on 15 sites a nm².", "collisions_per_site_and_s_at_10_Pa": [8400.0, 7600.0, 7000.0], "log10_chance_per_collision": {"rev-vdW-DF2": [-0.2, -0.6, -1.2], "r²SCAN+rVV10": [0.0, -0.3, -0.8], "optB88-vdW": [-0.2, -0.6, -1.1], "RPBE": [-8.3, -7.7, -7.2], "range": [8.3, 7.4, 6.4], "range_without_RPBE": [0.2, 0.3, 0.4]}}}, "in_rev-vdW-DF2": {"apart": {"Al(CH3)2Cl*": "Al to 2 Al; Cl to 1 Al", "CH3*": "C to 1 Al"}, "along_the_path": {"before": {"eV_against_the_top_on_the_structures_mesh": -0.07, "parting_Al1–C6_Å": 2.1, "bonded": "Al to 3 Al; C to 1 Al; Cl to 1 Al"}, "top": {"eV_against_the_top_on_the_structures_mesh": 0.0, "parting_Al1–C6_Å": 2.54, "bonded": "Al to 5 Al; C to 1 Al; Cl to 1 Al"}, "after": {"eV_against_the_top_on_the_structures_mesh": -0.19, "parting_Al1–C6_Å": 3.71, "bonded": "Al to 4 Al; C to 1 Al; Cl to 1 Al"}}, "at_the_top": {"bonds_to_the_slab_Å": {"Al1–Al(l)": [2.76, 2.79, 2.85, 3.08, 3.14], "C6–Al(l)": [2.07], "Cl10–Al(l)": [2.44]}, "own_bonds_Å": {"Al1–C2": 1.98, "Al1–C6": 2.54, "Al1–Cl10": 2.33}, "bader_charge_e": -1.0, "bader_charges_e": {"Al1": 1.36, "C2": -0.71, "C6": -0.8, "Cl10": -0.88}, "work_function_eV": {"the_layer_alone": 4.35, "with_it": 4.33}, "wavenumbers_cm-1": "94i 47 60 83 110 114 139 167 181 209 221 302 401 561 603 623 646 661 1170 1193 1372 1389 1392 1398 2889 2926 2934 3003 3008 3013", "structure_Å": "Al1 0.00 0.00 4.43; C2 1.41 0.01 5.81; H3 1.17 0.74 6.60; H4 1.52 -0.98 6.28; H5 2.38 0.28 5.37; C6 -1.52 -1.90 5.13; H7 -2.49 -1.60 5.53; H8 -0.75 -1.57 5.86; H9 -1.45 -3.01 5.19; Cl10 -1.72 1.36 5.24; Al(l) 1.24 -1.91 2.71; Al(l) -0.23 0.19 1.68; Al(l) 1.12 2.35 2.77; Al(l) -1.60 -1.84 3.07; Al(l) -1.64 2.25 2.97"}}, "notes": ["On the clean face, the Al–C distance is already 2.66 Å in the minimum before the saddle, which is past what counts as a bond."], "notes_on_the_results": {"doubts": ["CH3* moves an atom of the slab or the layer by 0.88 Å, so it doesn't simply lie on the face as that was cut."]}, "run_times": ["a search for a fragment's layers with the learned potential PET-MAD (114 atoms): 2,377 s on 16 vCPUs (AMD EPYC).", "anneals by molecular dynamics, and relaxations with a learned potential, and not DFT (108 atoms): 143 s on one shared H100.", "relaxations with a learned potential, and not DFT (108 atoms): 1 s on one shared H100.", "rev-vdW-DF2 relaxation of a slab in our DFT code, 2 runs (108 atoms): 69 to 93 s each on 16 vCPUs (AMD EPYC, Intel Xeon).", "rev-vdW-DF2 single point on a slab in our DFT code, with a search for lower electronic states, 4 runs (108 to 118 atoms): 64 to 728 s each on 16 vCPUs (AMD EPYC, Intel Xeon).", "a search for a fragment's poses with the learned potential PET-MAD (118 atoms): 1,058 s on 16 vCPUs (Intel Xeon).", "a search for a step's saddles with the learned potential PET-MAD (118 atoms): 1,834 s on 16 vCPUs (Intel Xeon).", "rev-vdW-DF2 search for a saddle and its ends in our DFT code, with the learned potential PET-MAD choosing the steps (118 atoms): 675 s on 16 vCPUs (AMD EPYC).", "r²SCAN+rVV10 single point on a slab in our DFT code, with a search for lower electronic states, 2 runs (108 to 118 atoms): 146 to 153 s each on 16 vCPUs (AMD EPYC).", "optB88-vdW single point on a slab in our DFT code, with a search for lower electronic states, 2 runs (108 to 118 atoms): 69 to 74 s each on 16 vCPUs (AMD EPYC, Intel Xeon).", "RPBE single point on a slab in our DFT code, with a search for lower electronic states, 2 runs (108 to 118 atoms): 85 to 95 s each on 16 vCPUs (Intel Xeon).", "rev-vdW-DF2 force constants of an adsorbate by finite differences in our DFT code, 2 runs (118 atoms): 1,131 to 1,690 s each on 16 vCPUs (Intel Xeon)."]}